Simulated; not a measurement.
{"formula": "Rh4Zn3Al", "space_group": "P4/mmm", "property": "relaxed structure and formation energy", "method": {"name": "r²SCAN", "program": "dft", "known_error": "On alloys and other crystals with few anions or none in our tests, it missed measured formation enthalpies by 0.05 eV per atom and volumes by 1.5% on average. Its competing phases and elements may have used one too. Put on one zero, their energies agreed within 0.13 meV per atom in nine of ten, but about one magnetic run in fifty ended in another state."}, "notes": ["A learned potential took the relaxation's first steps, and DFT finished it. No distortion of lower symmetry was looked for, except any that an order of spins or orbitals brings, so the crystal may be unstable against one.", "The hull is built from a list of measured and predicted phases of these elements, in the same method. Most of those were relaxed by a learned potential and then loosely by DFT, which in a few left the potential's cell as it was.", "In our tests the cohesive energies of 22 transition metals missed by 0.4 eV per atom on average, and a compound carries its elements' errors in proportion.", "The states at the Fermi level are averaged over about 0.1 eV.", "A label such as Rh1 counts that element's sites, in the structure's order.", "The formation energy is relative to fcc Rh, hcp Zn and fcc Al.", "Our list of phases has no other structure of this formula, so none was compared."], "values": {"formation_energy_eV_per_atom": -0.654, "energy_above_hull_meV_per_atom": 1, "cohesive_energy_eV_per_atom": 4.37, "band_gap_eV": 0.0, "states_at_fermi_level_per_eV_per_atom": 0.36, "unenhanced_sommerfeld_coefficient_mJ_per_K2_per_mol_of_atoms": 0.85, "density_g_per_cm3": 9.95, "volume_Å3_per_atom": 13.25, "magnetic_order": "none", "dimensions_of_bonding": 3, "is_polar": false, "nearest_neighbours_Å": {"Rh–Al": 2.56, "Rh–Zn": 2.57}, "neighbours": {"Rh1": "8 Zn (4 at 2.57 and 4 at 2.59 Å) and 6 Rh (4 at 2.98, 1 at 3.00 and 1 at 3.02 Å)", "Rh2": "4 Al at 2.56 Å, 4 Zn at 2.61 Å and 6 Rh (1 at 2.91, 4 at 2.98 and 1 at 3.02 Å)", "Zn1": "8 Rh at 2.59 Å and 6 Zn (2 at 2.97 and 4 at 2.98 Å)", "Zn2": "8 Rh (4 at 2.57 and 4 at 2.61 Å), 5 Zn (1 at 2.97 and 4 at 2.98 Å) and 1 Al at 3.00 Å", "Al": "8 Rh at 2.56 Å, 4 Al at 2.98 Å and 2 Zn at 3.00 Å"}, "lowest_mixture_of_other_formulas": [{"formula": "Rh3Zn2Al", "space_group": "Cmmm", "share_of_atoms": 0.5, "formation_energy_eV_per_atom": -0.726, "structure_is_from": "Alexandria"}, {"formula": "Rh6Zn5Al", "space_group": "Cmmm", "share_of_atoms": 0.5, "formation_energy_eV_per_atom": -0.583, "structure_is_from": "Alexandria"}], "energy_above_that_mixture_meV_per_atom": 1}, "structure": {"cell": {"a": 2.978, "c": 11.946}, "sites": [["Rh", "2g", 0, 0, 0.1257], ["Rh", "2g", 0, 0, 0.3781], ["Zn", "1c", 0.5, 0.5, 0], ["Zn", "2h", 0.5, 0.5, 0.2487], ["Al", "1d", 0.5, 0.5, 0.5]], "relaxed_in": "r²SCAN", "before_relaxation": {"source": "a calculated one from the Alexandria database", "space_group": "P4/mmm", "cell": {"a": 3.009, "c": 12.118}, "sites": [["Rh", "2g", 0, 0, 0.1263], ["Rh", "2g", 0, 0, 0.3793], ["Zn", "1c", 0.5, 0.5, 0], ["Zn", "2h", 0.5, 0.5, 0.2497], ["Al", "1d", 0.5, 0.5, 0.5]]}}, "notes_on_the_results": {"notes": ["The relaxed crystal is itself among the listed phases, one from Alexandria.", "No lower state came from starting with parallel spins."]}, "run_times": {"relaxation_and_ground_state": ["The learned potential PET-MAD, first guess at the structure, which DFT may not use (8 atoms): 27 s on 4 vCPUs (AMD EPYC).", "r²SCAN single point, 5 runs (8 atoms): from 5 s (98 k-points, spin-polarised) to 27 s (864 k-points) on 4 vCPUs, summing to 58 s.", "r²SCAN relaxation (8 atoms, 392 k-points, 6 steps): 10 s on 4 vCPUs (AMD EPYC 9R45).", "r²SCAN single point with band energies (8 atoms, 400 k-points, bands at 207 k-points): 13 s on 4 vCPUs (Intel Xeon 6975P-C).", "Together these used 7.2 vCPU-minutes."]}}